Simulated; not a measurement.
{"formula": "TmN", "space_group": "Fm-3m", "property": "surface energy and band edges", "of": {"face": "(1 1 0)", "termination": "half a plane of TmN, with TmN at 1.69 Å beneath it as cut"}, "method": {"name": "r²SCAN on a slab, with HSE06 for the band edges that are marked so", "program": "our DFT code", "known_error": "In our tests on ten faces, ionisation energies were on average 0.4 eV off in HSE06 and 0.8 in r²SCAN, and up to 1.1 and 1.7 too low (MgO), and seven faces' affinities 0.3 and 0.4 eV off on average, and up to 0.9 and 1.2; the surface energy is untested."}, "notes": ["The cut leaves half of one plane on each side, and a face that ends in a whole plane can have very different values.", "The cut breaks 24.7 Tm–N (2.39 Å) bonds per nm², for the two new faces together.", "The band edges leave out the 4f levels of Tm, which may really lie in the gap and set the ionisation energy or the affinity.", "The slab is bare and stoichiometric. A learned potential (PET-OMat) chose its cut and starting positions, from which r²SCAN relaxed it, with its middle held. A reconstruction may have been missed.", "The remaining notes are on the crystal's structure and ground state.", "Tm is calculated as trivalent, with its 4f electrons held in the core, so their moment and levels are left out. Its PAW file is pslibrary's, regenerated with an added f projector that was set by agreement with VASP.", "Tm's empty 4f level may really lie below the conduction band, and narrow the gap."], "structure": {"cell": {"a": 4.783}, "sites": [["Tm", "4a", 0, 0, 0], ["N", "4b", 0.5, 0.5, 0.5]], "relaxed_in": "r²SCAN", "starting_structure": "a measured one from the Crystallography Open Database", "slab": {"atoms": 48, "thickness_A": 20.3, "surface_cell": {"a": 4.78, "b": 6.76, "gamma": 90.0}}}, "values": {"surface_energy_J_per_m2": 1.96, "ionisation_energy_eV": 3.55, "electron_affinity_eV": 3.04, "ionisation_energy_hse06_eV": 3.86, "electron_affinity_hse06_eV": 2.86, "gap_at_face_eV": 0.51, "tensile_surface_stress_averaged_over_directions_N_per_m": 0.7, "outer_atoms_move_out_from_slab_middle_A": {"Tm": -0.2, "N": -0.23}}, "ground_state": {"method": "r²SCAN", "program": "our DFT code", "energy_above_hull_meV_per_atom": 0, "magnetic_order_without_4f_moments": "none"}, "notes_on_the_results": {"notes": ["Another cut of this face gives 2.68 J/m².", "The remaining notes are on the crystal's structure and ground state.", "At its size, the gap in r²SCAN is typically 20 to 40% too narrow, by our tests, and can be under half the real one."]}, "run_times": {"this_property": ["The learned potential PET-OMat, first guess at the structure, which DFT may not use (2 atoms): 10 s on 4 vCPUs (AMD EPYC).", "The learned potential PET-OMat, screening and relaxations of candidate slabs, 3 runs (at most 128 atoms): from 21 s (1 face) to 25 s (7 faces) on 16 vCPUs, summing to 70 s.", "Our DFT code, r²SCAN relaxation in a fixed cell (14 atoms, 49 k-points, cell with vacuum, 4 steps): 13 s on 4 vCPUs (AMD EPYC).", "Our DFT code, r²SCAN relaxation in a fixed cell, 7 runs (cell with vacuum): from 11 s (18 atoms, 35 k-points, 5 steps) to 25 s (48 atoms, 20 k-points, 4 steps) on 16 vCPUs (AMD EPYC), summing to 2.2 min.", "Our DFT code, r²SCAN single point, 12 runs: from 7 s (2 atoms, 1,215 k-points) to 34 s (36 atoms, 12 k-points, cell with vacuum) on 4 vCPUs (AMD EPYC), summing to 3.3 min.", "Our DFT code, r²SCAN single point, 4 runs (cell with vacuum): from 14 s (30 atoms, 36 k-points) to 24 s (48 atoms, 30 k-points) on 16 vCPUs (AMD EPYC), summing to 79 s.", "Our DFT code, r²SCAN single point with band energies, 4 runs (cell with vacuum): from 11 s (20 atoms, 81 k-points, bands at 28 k-points) to 45 s (48 atoms, 30 k-points, bands at 22 k-points) on 16 vCPUs (AMD EPYC), summing to 1.9 min.", "Our DFT code, r²SCAN single point with band energies, 2 runs (2 atoms, bands at 1 k-point): 4 s (9×9×9 k-mesh) and 5 s (8×8×8 k-mesh) on 4 vCPUs (AMD EPYC).", "Our DFT code, HSE06 single point, 5 runs: from 5 s (2 atoms, 8×8×8 k-mesh) to 15 min (36 atoms, 12 k-points, cell with vacuum) on 16 vCPUs, summing to 23 min.", "Together these used 8.2 vCPU-hours.", "These runs were for 4 cuts of its faces together."]}}